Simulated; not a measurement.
{"material": "Y₃Si₅ on GaSb(110)", "family": "semiconductors under one contact", "design": {"semiconductor": "GaSb", "face": "(110)", "contact": "Y3Si5"}, "name": "Y₃Si₅ on GaSb(110)", "semiconductor": "GaSb", "semiconductor_face": "(110)", "contact": "Y3Si5", "contact_structure": "AlB₂ type with ordered vacancies", "contact_space_group": "P-62m", "spin": "none, so any magnetic order is left out", "terminating_element": null, "segregated_element": null, "method": "Periodic cells of alternating semiconductor and contact, each with two interfaces and its own orientation of the contact, which takes the strain. The learned potential PET-MAD chose each cell's endings and arrangement. Our DFT code then relaxed all but the semiconductor's middle in r²SCAN (PAW, 480 eV). A barrier joins r²SCAN's Fermi level to the bulk's HSE06 band edges through the electrostatic potential in that middle, with spin–orbit coupling in the valence edge. It and the interface energy are means of the cell's two interfaces. The interface energy is against the bulk semiconductor and the strained contact, whose strain energy is the learned potential's, at the chemical potentials given, and against the pure element for any added atoms. A relaxation has settled once its forces are under 0.12 eV/Å and the next step promises under 0.03 eV, or once they are under 0.35 eV/Å and two steps have gained under 0.03 eV.", "check_against_measurements": {"summary": "The calculated electron barriers were compared with 84 published values, for cleanly laid metals and a few silicides on 16 semiconductors, and their difference between two semiconductors under one contact was 0.42 eV off (root mean square), or 0.38 eV without two partly finished cases. Diamond, SiC, GaN and ZnO were then set aside, as their barriers had been 0.6 to 1.2 eV off in separate checks of changing the contact, and on the other eleven it was 0.30 eV off, against 0.58 eV for predicting none, with barriers that were 0.16 eV too low on average, and nearly 0.4 eV on ZnS, ZnTe and CdTe. The difference between two contacts on one III–V crystal was worse than predicting none, and so was that between two nitrides or other such compounds on Si or Ge. On Ge, counting a later comparison, six of the seven contacts that were calculated under 0.35 eV measure 0.49 to 0.60. The ordered alloys, InAs, GaSb, AlSb, AlP, BP, BAs, BeTe, CdSe, the polar faces of CdS, compound contacts on any of these but Si and Ge, hole barriers, interface energies and the effect of changing the face are unchecked.", "properties": {"electron barrier": {"bar": "missed, with an error in a change of 0.42 eV, against a bar of 0.40 and 1.50 for predicting no change, once two partly finished cases are counted", "least_change_taken_as_resolved": "0.45 eV"}}, "failed": {"a barrier's change between two contacts on one III–V crystal": "an error in a change of 0.22 eV, against a bar of 0.40 and 0.17 for predicting no change", "a barrier's change between two nitrides or other such compounds on Si or Ge": "an error in a change of 0.36 eV, against a bar of 0.40 and 0.26 for predicting no change"}}, "notes": ["every interface is clean and at 0 K; the search lets the outer 3 to 4 Å of each crystal mix, which for a reactive metal can take up most or all of the contact, as that may be only 11 Å thick", "the search is short and can miss the lowest arrangement, and the barriers have no image lowering or band bending", "the k-mesh is shifted to leave out the zone's centre, so states at a band's very edge aren't sampled; a negative barrier means that the Fermi level lies in the band, and its size is rough", "VASP supplied the band edges' small steps from the k-mesh to the true extrema, and the spin–orbit shift"], "caution": "Some of these results are doubtful; see the notes after them.", "electron_barrier_eV": 0.34, "hole_barrier_eV": 0.2, "hse06_band_gap_eV": 0.54, "interface_energy_J_per_m2": -0.13, "values_are": "means over the cells", "cells_without_a_result": 0, "barrier_standard_error_eV": 0.14, "barrier_standard_error_is": "from the 0.14 eV by which such a contact's cells usually scatter", "chemical_potentials_against_the_elements_eV": {"Ga": -0.23, "Sb": -0.23, "Y": -0.96, "Si": -0.58}, "cells": [{"contact_face": "(11-20)", "contact_strains_percent": [6.6, 4.2], "area_angstrom2": 106.4, "formula": "Ga47Sb50Si37Y30", "electron_barrier_eV": 0.34, "hole_barrier_eV": 0.2, "interface_energy_J_per_m2": -0.13, "rough_electron_barriers_at_the_semiconductors_upper_and_lower_faces_from_the_field_in_its_middle_eV": [0.26, 0.42], "k_mesh": [4, 2, 1], "largest_force_eV_per_angstrom": 0.087, "relaxation_settled": true, "thickest_mixed_layer_angstrom": 2.0, "contact_atoms": 67, "contact_atoms_over_3.6_angstrom_from_the_semiconductors": 33, "structure_from_the_learned_potential": {"lattice_angstrom": [[8.672, 0.0, 0.0], [0.0, 12.264, 0.0], [4.338, 2.284, 40.071]], "species": ["Y", "Y", "Y", "Y", "Si", "Si", "Si", "Si", "Si", "Sb", "Si", "Si", "Si", "Si", "Y", "Y", "Ga", "Y", "Y", "Y", "Y", "Sb", "Sb", "Ga", "Sb", "Sb", "Ga", "Sb", "Sb", "Ga", "Ga", "Ga", "Ga", "Sb", "Sb", "Sb", "Sb", "Ga", "Ga", "Sb", "Sb", "Sb", "Sb", "Ga", "Ga", "Ga", "Ga", "Sb", "Sb", "Sb", "Sb", "Ga", "Ga", "Ga", "Ga", "Sb", "Sb", "Sb", "Sb", "Ga", "Ga", "Ga", "Ga", "Sb", "Sb", "Sb", "Sb", "Ga", "Ga", "Ga", "Ga", "Sb", "Sb", "Sb", "Sb", "Ga", "Ga", "Ga", "Ga", "Sb", "Sb", "Sb", "Sb", "Ga", "Ga", "Ga", "Ga", "Ga", "Ga", "Sb", "Sb", "Ga", "Sb", "Sb", "Ga", "Ga", "Ga", "Sb", "Sb", "Sb", "Ga", "Ga", "Sb", "Ga", "Sb", "Sb", "Ga", "Sb", "Sb", "Ga", "Ga", "Ga", "Sb", "Y", "Y", "Y", "Y", "Y", "Y", "Ga", "Sb", "Si", "Sb", "Si", "Si", "Si", "Si", "Si", "Si", "Si", "Y", "Y", "Y", "Y", "Y", "Y", "Si", "Si", "Si", "Si", "Si", "Si", "Si", "Si", "Si", "Si", "Y", "Y", "Y", "Y", "Y", "Y", "Si", "Si", "Si", "Si", "Si", "Si", "Si", "Si", "Si", "Si", "Y", "Y"], "cartesian_positions_angstrom": [[0.012, 7.778, -15.736], [4.337, 7.78, -15.736], [0.02, 3.49, -15.592], [4.324, 3.486, -15.59], [6.51, 5.6, -15.154], [2.175, 5.606, -15.091], [6.505, 9.938, -14.492], [6.509, 1.536, -14.398], [2.17, 10.014, -14.389], [2.174, 1.152, -14.052], [6.514, 7.64, -13.739], [2.178, 7.678, -13.74], [6.512, 3.769, -13.412], [2.173, 3.823, -13.35], [4.333, 5.745, -12.714], [0.015, 5.745, -12.713], [6.511, 11.844, -12.807], [4.374, 9.511, -12.448], [8.64, 9.514, -12.447], [8.546, 1.943, -12.059], [4.47, 1.947, -12.058], [6.506, 7.454, -11.162], [2.17, 7.456, -11.164], [2.172, 2.731, -10.061], [4.343, 4.412, -9.906], [0.005, 4.411, -9.907], [6.508, 2.75, -9.944], [4.314, 11.25, -9.896], [0.033, 11.247, -9.894], [6.507, 9.672, -9.592], [2.174, 9.635, -9.559], [8.67, 6.054, -7.697], [4.344, 6.055, -7.697], [6.507, 7.707, -7.656], [2.171, 7.686, -7.64], [2.174, 1.611, -7.594], [6.51, 1.57, -7.555], [4.324, 0.119, -7.469], [0.024, 0.119, -7.468], [0.0, 10.731, -5.42], [0.0, 4.599, -5.42], [4.336, 10.731, -5.42], [4.336, 4.599, -5.42], [2.168, 3.066, -5.42], [2.168, 9.198, -5.42], [6.504, 3.066, -5.42], [6.504, 9.198, -5.42], [2.168, 1.533, -3.252], [2.168, 7.665, -3.252], [6.504, 1.533, -3.252], [6.504, 7.665, -3.252], [4.336, 6.132, -3.252], [4.336, 0.0, -3.252], [0.0, 6.132, -3.252], [0.0, 0.0, -3.252], [4.336, 4.599, -1.084], [4.336, 10.731, -1.084], [0.0, 4.599, -1.084], [0.0, 10.731, -1.084], [6.504, 9.198, -1.084], [6.504, 3.066, -1.084], [2.168, 9.198, -1.084], [2.168, 3.066, -1.084], [6.504, 7.665, 1.084], [6.504, 1.533, 1.084], [2.168, 7.665, 1.084], [2.168, 1.533, 1.084], [0.0, 0.0, 1.084], [0.0, 6.132, 1.084], [4.336, 0.0, 1.084], [4.336, 6.132, 1.084], [0.0, 10.731, 3.252], [0.0, 4.599, 3.252], [4.336, 10.731, 3.252], [4.336, 4.599, 3.252], [2.168, 3.066, 3.252], [2.168, 9.198, 3.252], [6.504, 3.066, 3.252], [6.504, 9.198, 3.252], [2.168, 1.533, 5.42], [2.168, 7.665, 5.42], [6.504, 1.533, 5.42], [6.504, 7.665, 5.42], [4.336, 6.132, 5.42], [4.336, 0.0, 5.42], [0.0, 6.132, 5.42], [0.0, 0.0, 5.42], [6.499, 9.292, 7.517], [2.163, 9.297, 7.518], [4.35, 4.514, 7.556], [8.655, 4.513, 7.558], [2.167, 3.0, 7.609], [8.661, 10.806, 7.623], [4.337, 10.807, 7.624], [6.503, 2.942, 7.717], [8.633, 6.27, 9.502], [4.365, 6.272, 9.498], [2.163, 7.708, 9.604], [6.5, 7.772, 9.646], [2.163, 1.492, 9.82], [4.369, 12.171, 9.948], [8.634, 12.168, 9.948], [6.503, 1.556, 10.1], [2.162, 3.623, 11.523], [4.369, 5.13, 11.911], [8.63, 5.133, 11.917], [2.169, 8.904, 11.983], [4.378, 10.476, 12.12], [8.633, 10.48, 12.124], [6.505, 8.705, 12.152], [6.507, 3.082, 12.531], [2.171, 6.366, 13.11], [2.172, 1.632, 13.334], [8.536, 7.793, 14.376], [4.473, 7.792, 14.382], [0.079, 3.837, 14.714], [4.255, 3.842, 14.715], [0.107, 12.121, 14.793], [4.233, 12.114, 14.791], [6.503, 1.803, 15.226], [6.507, 10.057, 15.182], [6.506, 5.804, 15.415], [2.17, 9.682, 15.558], [2.169, 6.117, 15.642], [2.174, 1.876, 15.896], [6.51, 7.826, 16.723], [6.505, 3.813, 16.786], [6.51, -0.103, 16.961], [2.169, 4.029, 16.84], [2.176, 12.006, 16.932], [8.678, 1.837, 17.91], [4.337, 1.837, 17.912], [4.392, 9.973, 17.898], [8.626, 9.975, 17.898], [4.372, 5.898, 17.851], [8.641, 5.898, 17.85], [6.51, 7.946, 19.06], [2.172, 7.916, 18.651], [6.51, 0.387, 19.346], [2.175, 0.125, 19.265], [6.511, 3.472, 19.184], [2.176, 3.598, 19.186], [6.51, 10.222, 19.972], [2.174, 10.0, 19.98], [6.509, 5.761, 20.044], [2.171, 5.908, 20.054], [4.311, 7.935, 21.09], [8.706, 7.935, 21.091], [4.345, 3.958, 21.21], [8.669, 3.957, 21.21], [4.349, 11.924, 21.197], [8.669, 11.924, 21.196], [6.511, 1.799, 21.885], [2.175, 1.828, 21.858], [6.512, 6.135, 22.412], [2.176, 6.14, 22.446], [6.513, 9.746, 22.32], [2.177, 9.72, 22.353], [6.509, 3.792, 23.299], [2.172, 3.816, 23.298], [6.51, 12.076, 23.309], [2.174, 12.055, 23.23], [4.293, 1.781, 24.342], [8.722, 1.779, 24.34]]}, "structure_relaxed_in_r2scan": {"lattice_angstrom": [[8.672, 0.0, 0.0], [0.0, 12.264, 0.0], [4.331, 2.268, 40.081]], "species": ["Y", "Y", "Y", "Y", "Si", "Si", "Si", "Si", "Si", "Sb", "Si", "Si", "Si", "Si", "Y", "Y", "Ga", "Y", "Y", "Y", "Y", "Sb", "Sb", "Ga", "Sb", "Sb", "Ga", "Sb", "Sb", "Ga", "Ga", "Ga", "Ga", "Sb", "Sb", "Sb", "Sb", "Ga", "Ga", "Sb", "Sb", "Sb", "Sb", "Ga", "Ga", "Ga", "Ga", "Sb", "Sb", "Sb", "Sb", "Ga", "Ga", "Ga", "Ga", "Sb", "Sb", "Sb", "Sb", "Ga", "Ga", "Ga", "Ga", "Sb", "Sb", "Sb", "Sb", "Ga", "Ga", "Ga", "Ga", "Sb", "Sb", "Sb", "Sb", "Ga", "Ga", "Ga", "Ga", "Sb", "Sb", "Sb", "Sb", "Ga", "Ga", "Ga", "Ga", "Ga", "Ga", "Sb", "Sb", "Ga", "Sb", "Sb", "Ga", "Ga", "Ga", "Sb", "Sb", "Sb", "Ga", "Ga", "Sb", "Ga", "Sb", "Sb", "Ga", "Sb", "Sb", "Ga", "Ga", "Ga", "Sb", "Y", "Y", "Y", "Y", "Y", "Y", "Ga", "Sb", "Si", "Sb", "Si", "Si", "Si", "Si", "Si", "Si", "Si", "Y", "Y", "Y", "Y", "Y", "Y", "Si", "Si", "Si", "Si", "Si", "Si", "Si", "Si", "Si", "Si", "Y", "Y", "Y", "Y", "Y", "Y", "Si", "Si", "Si", "Si", "Si", "Si", "Si", "Si", "Si", "Si", "Y", "Y"], "cartesian_positions_angstrom": [[0.01, 7.819, -15.746], [4.334, 7.819, -15.746], [0.014, 3.478, -15.604], [4.329, 3.478, -15.604], [6.507, 5.589, -15.035], [2.171, 5.601, -14.991], [6.506, 9.856, -14.556], [6.507, 1.582, -14.434], [2.171, 9.958, -14.462], [2.172, 1.147, -14.098], [6.51, 7.628, -13.739], [2.174, 7.659, -13.73], [6.508, 3.775, -13.388], [2.173, 3.816, -13.292], [4.331, 5.759, -12.706], [0.013, 5.759, -12.707], [6.511, 11.82, -13.022], [4.387, 9.506, -12.483], [8.63, 9.507, -12.483], [8.556, 1.922, -12.072], [4.457, 1.924, -12.073], [6.507, 7.453, -11.154], [2.171, 7.469, -11.159], [2.17, 2.753, -10.047], [4.332, 4.413, -9.888], [0.008, 4.412, -9.888], [6.506, 2.769, -9.939], [4.305, 11.269, -9.912], [0.036, 11.268, -9.911], [6.506, 9.687, -9.608], [2.171, 9.652, -9.55], [8.664, 6.06, -7.698], [4.348, 6.061, -7.698], [6.506, 7.723, -7.659], [2.17, 7.69, -7.636], [2.171, 1.612, -7.597], [6.506, 1.569, -7.558], [4.32, 0.114, -7.466], [0.021, 0.115, -7.465], [0.0, 10.731, -5.42], [0.0, 4.599, -5.42], [4.336, 10.731, -5.42], [4.336, 4.599, -5.42], [2.168, 3.066, -5.42], [2.168, 9.198, -5.42], [6.504, 3.066, -5.42], [6.504, 9.198, -5.42], [2.168, 1.533, -3.252], [2.168, 7.665, -3.252], [6.504, 1.533, -3.252], [6.504, 7.665, -3.252], [4.336, 6.132, -3.252], [4.336, 0.0, -3.252], [0.0, 6.132, -3.252], [0.0, 0.0, -3.252], [4.336, 4.599, -1.084], [4.336, 10.731, -1.084], [0.0, 4.599, -1.084], [0.0, 10.731, -1.084], [6.504, 9.198, -1.084], [6.504, 3.066, -1.084], [2.168, 9.198, -1.084], [2.168, 3.066, -1.084], [6.504, 7.665, 1.084], [6.504, 1.533, 1.084], [2.168, 7.665, 1.084], [2.168, 1.533, 1.084], [0.0, 0.0, 1.084], [0.0, 6.132, 1.084], [4.336, 0.0, 1.084], [4.336, 6.132, 1.084], [0.0, 10.731, 3.252], [0.0, 4.599, 3.252], [4.336, 10.731, 3.252], [4.336, 4.599, 3.252], [2.168, 3.066, 3.252], [2.168, 9.198, 3.252], [6.504, 3.066, 3.252], [6.504, 9.198, 3.252], [2.168, 1.533, 5.42], [2.168, 7.665, 5.42], [6.504, 1.533, 5.42], [6.504, 7.665, 5.42], [4.336, 6.132, 5.42], [4.336, 0.0, 5.42], [0.0, 6.132, 5.42], [0.0, 0.0, 5.42], [6.501, 9.287, 7.534], [2.165, 9.309, 7.515], [4.356, 4.512, 7.563], [8.648, 4.512, 7.563], [2.166, 3.012, 7.6], [8.664, 10.818, 7.624], [4.338, 10.818, 7.624], [6.502, 2.929, 7.718], [8.651, 6.26, 9.511], [4.35, 6.262, 9.51], [2.164, 7.724, 9.598], [6.501, 7.752, 9.655], [2.164, 1.52, 9.824], [4.366, 12.177, 9.954], [8.634, 12.177, 9.953], [6.5, 1.55, 10.094], [2.161, 3.64, 11.574], [4.368, 5.152, 11.95], [8.628, 5.153, 11.953], [2.164, 8.92, 11.977], [4.365, 10.49, 12.099], [8.636, 10.491, 12.099], [6.501, 8.753, 12.13], [6.498, 3.005, 12.576], [2.164, 6.4, 13.066], [2.166, 1.58, 13.314], [8.508, 7.764, 14.417], [4.496, 7.764, 14.416], [0.07, 3.799, 14.738], [4.263, 3.8, 14.737], [0.098, 12.111, 14.787], [4.236, 12.111, 14.787], [6.503, 1.773, 15.324], [6.502, 10.082, 15.167], [6.503, 5.78, 15.438], [2.167, 9.7, 15.567], [2.167, 6.122, 15.647], [2.168, 1.856, 15.865], [6.503, 7.827, 16.743], [6.502, 3.81, 16.812], [6.503, -0.148, 16.985], [2.166, 4.03, 16.825], [2.167, 11.99, 16.944], [8.68, 1.836, 17.878], [4.328, 1.836, 17.879], [4.403, 9.92, 17.884], [8.602, 9.922, 17.884], [4.378, 5.92, 17.86], [8.629, 5.92, 17.859], [6.503, 7.95, 19.094], [2.166, 7.912, 18.74], [6.504, 0.443, 19.344], [2.168, 0.234, 19.267], [6.504, 3.418, 19.198], [2.167, 3.593, 19.178], [6.504, 10.259, 19.918], [2.167, 10.058, 19.947], [6.504, 5.73, 19.998], [2.168, 5.876, 20.039], [4.316, 7.921, 21.074], [8.691, 7.921, 21.074], [4.339, 3.957, 21.194], [8.668, 3.957, 21.194], [4.332, 11.917, 21.152], [8.675, 11.917, 21.152], [6.504, 1.805, 21.871], [2.168, 1.827, 21.914], [6.502, 6.057, 22.366], [2.166, 6.133, 22.415], [6.503, 9.824, 22.259], [2.167, 9.716, 22.31], [6.504, 3.782, 23.296], [2.167, 3.838, 23.291], [6.504, 12.062, 23.252], [2.169, 12.004, 23.178], [4.259, 1.762, 24.324], [8.748, 1.761, 24.323]]}}], "notes_on_the_results": {"notes": ["the chemical potentials given are in the middle of the range that the two crystals allow; the search could add or remove atoms at those, as if from a reservoir, and the interface energy includes what that gained; had the two crystals been their only source, with pure elements left over, the same cells would give about 0.5 J/m², or less if those elements reacted in turn", "in its cell the two crystals have mixed, so the interface isn't abrupt: the barrier there is that of the mixed layer found, and not of the contact's own crystal and face, and the interface energy includes the heat of that reaction, as far as this thin cell and short search let it go", "the calculated gap is 0.2 to 0.4 eV narrower than the measured one"]}, "run_times": ["structure search with the learned potential PET-MAD (164 atoms): 714 s on 16 vCPUs (AMD EPYC).", "r²SCAN relaxation in our DFT code (164 atoms): 214 s on 16 vCPUs (AMD EPYC).", "r²SCAN single point in our DFT code (164 atoms): 339 s on 60 vCPUs (Intel Xeon)."]}